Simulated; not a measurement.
{"formula": "NdPtSn", "space_group": "Pnma", "property": "optical response and colour of a metal", "method": {"name": "r²SCAN", "program": "our DFT code", "known_error": "In our tests on 21 metals, its reflectance near 633 nm missed the measured one by 4 percentage points in the median, but by 19 to 28 in copper, TiN and AuAl₂, and in an earlier test by 38 in VN."}, "notes": ["The spectrum is that of independent particles, without local fields or spin–orbit coupling. The free electrons' damping isn't calculated, but taken as 0.1 eV. The transitions between bands are smeared by 0.1 eV, and their lifetimes, which would smooth peaks and dips, are left out.", "A reflectance is a flat surface's at normal incidence, and the colour is that of its mirror reflection in daylight. They and ε are means over polarisations. The film is free-standing and has that mean ε, and the sunlight is AM1.5G. The sphere is far smaller than the wavelength, and a value for a range is a mean over photon energy. The dip is the lowest clear local minimum from 390 to 750 nm, and its place is only rough.", "The 4f electrons of Nd are held in the core, so every transition from or to them is missing.", "The lowest plasmon is taken as the first energy at which ε₁ rises through zero with an ε₂ under 2, or under 5 if that zero is sharp. The strongest peak of energy loss can lie far higher. Over 8 eV ε₁ often grazes zero, so the plasmon can be many eV wide, and another zero could have counted. Its energy hasn't been tested against measurement.", "The remaining notes are on the crystal's structure and ground state.", "Nd is calculated as trivalent, with its 4f electrons held in the core, so their moment and levels are left out. Its PAW file is pslibrary's, regenerated with an added f projector that was set by agreement with VASP.", "The ground state's values with spin–orbit coupling are our DFT code's without it, plus the changes that VASP finds in r²SCAN, since our DFT code can't add it with our PAW files that hold 4f electrons in the core."], "structure": {"cell": {"a": 7.465, "b": 4.626, "c": 8.06}, "sites": [["Nd", "4c", 0.0128, 0.25, 0.1956], ["Pt", "4c", 0.291, 0.25, 0.9095], ["Sn", "4c", 0.1767, 0.25, 0.5843]], "relaxed_in": "r²SCAN", "starting_structure": "a calculated one from the Materials Project"}, "values": {"unscreened_plasma_energy_of_free_electrons_eV": 3.48, "least_unscreened_plasma_energy_over_polarisations_eV": 2.86, "polarisation_of_plasmon_and_onset": "along b", "lowest_plasmon_eV": 13.56, "interband_onset_eV": null, "reflectance_percent": {"450 nm": 41, "550 nm": 41, "633 nm": 47, "650 nm": 49}, "permittivity_at_633_nm": {"ε1": 0.18, "ε2": 12}, "dip_in_reflectance": {"wavelength_nm": 400, "reflectance_percent": 39}, "interband_ε2": {"0.5 eV": 40, "0.75 eV": 27, "1 eV": 25, "1.25 eV": 24, "1.5 eV": 18, "2 eV": 12, "3 eV": 10, "5 eV": 9.4}, "colour_CIELAB": {"L*": 71, "a*": 3, "b*": 1, "C*": 4}, "sunlight_absorbed_by_an_opaque_piece_percent": 49, "daylight_through_a_10_nm_film_percent": 36, "width_of_hyperbolic_range_eV": 0.0, "absorption_of_a_small_sphere_in_water_um2_per_um3": {"400 to 700 nm": 17, "700 to 1350 nm": 6.8}, "mean_interband_ε2_from_800_to_2500_nm": 25}, "ground_state": {"method": "r²SCAN", "program": "our DFT code", "energy_above_hull_meV_per_atom": 0, "magnetic_order_without_4f_moments": "none"}, "notes_on_the_results": {"notes": ["The free electrons' plasma energy is 3.48 eV (2.9 along a, 4.3 along b and 3.1 along c). The plasmon is given for light polarised along b, where the crystal conducts best. That polarisation's ε₁ first rises through zero at 2.01 eV, but with an ε₂ of 8.7 that is too damped to count as a plasmon. The lowest zero that is sharp, or has little loss, is the plasmon at 13.56 eV.", "For light polarised along b, the ε₂ of the transitions between bands is already over 1 at 0.3 eV, the lowest energy that is looked at, so no onset is given. A clear window, in which it stays under 1 just above the plasmon, is looked for only where the plasmon lies under 5 eV.", "At 633 nm, by axis, ε is −4.8 + 13i along a, −0.86 + 9.6i along b and 6.1 + 14i along c. Depending on the polarisation, it reflects 55% along a, 43% along b and 43% along c, a contrast of 12 points.", "The absorption of a small sphere of it in water has no strong, clear peak between 0.5 and 5 eV, but rises to 54 μm² per μm³ by 5 eV. The sphere's plasmon needs ε₁ near −3.5 and a small ε₂.", "From 0.74 eV to 2.29 eV, ε₁ is negative for one polarisation and positive for another, and that is the widest of several such stretches. But to count as hyperbolic it has to be larger in size than ε₂ in both, and no such range is 0.05 eV wide. Within that stretch it comes nearest at 1.12 eV, where ε is 12 + 29i along a, −9.9 + 24i along b and −0.71 + 24i along c."]}, "run_times": {"this_property": ["Our DFT code, r²SCAN single point with independent-particle optics (12 atoms, 224 k-points, 112-point k-mesh for the optics, 206 bands, k·p interpolation between the k-points): 2.8 min on 4 vCPUs (AMD EPYC)."]}}